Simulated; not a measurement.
{"formula": "Sr2CuIrO6", "space_group": "I4/m", "property": "effective masses", "method": {"name": "r²SCAN without spin–orbit coupling or phonons, as the bare bands' conductivity masses, averaged over each edge's carriers at 300 K", "program": "The DFT code and BoltzTraP2 26.3.1", "known_error": "We have no test on magnets, whose masses depend strongly on the functional."}, "notes": ["A carrier's mass is the harmonic mean over directions.", "The distance to the next band is the least at one k-point, among the states within 0.1 eV of the edge.", "The masses are averaged over magnetic domains.", "Spin–orbit coupling on its heavy atoms can change the masses markedly.", "The moments are held in their order, which a real crystal may have lost at 300 K. Another order, even of nearly the same energy, can halve or double a heavy mass.", "The remaining notes are on the crystal's structure and ground state.", "The magnetic orders were compared without spin–orbit coupling, which is strong on Ir, and can change which is lowest.", "r²SCAN can choose the wrong magnetic order, or give one to a crystal that really has none."], "caution": "Some of these results are doubtful; see the notes after them.", "values": {"electron_mass_mₑ": 2.0, "electron_masses_by_direction_mₑ": {"in the ab plane": 1.4, "along c": 8.1}, "electron_density_of_states_mass_mₑ": 2.8, "effective_density_of_conduction_states_at_300_K_per_cm3": 1.2e+20, "distance_to_the_next_conduction_band_of_its_spin_eV": 0.13, "hole_mass_mₑ": 2.2, "hole_masses_by_direction_mₑ": {"in the ab plane": 1.6, "along c": 11}, "hole_density_of_states_mass_mₑ": 4.3, "effective_density_of_valence_states_at_300_K_per_cm3": 2.2e+20, "distance_to_the_next_valence_band_of_its_spin_eV": 0.17}, "structure": {"cell": {"a": 5.352, "c": 8.562}, "sites": [["Sr", "4d", 0, 0.5, 0.25], ["Cu", "2a", 0, 0, 0], ["Ir", "2b", 0, 0, 0.5], ["O", "4e", 0, 0, 0.2735], ["O", "8h", 0.196, 0.3059, 0]], "relaxed_in": "r²SCAN", "starting_structure": "a calculated one, made by putting other elements into a structure from the Materials Project or the Crystallography Open Database and relaxing it with the learned potential PET-OMat"}, "ground_state": {"method": "r²SCAN", "program": "dft", "energy_above_hull_meV_per_atom": 0, "magnetic_order": "antiferromagnetic"}, "notes_on_the_results": {"notes": ["The gap of these bands, 0.55 eV, is well under HSE06's, 1.77, but HSE06 can overstate the gaps of such compounds, so either may be the nearer.", "The real crystal may be a metal, without these band edges.", "The magnetic cell is twice as large as the crystal's primitive cell. That folds the bands, so the next band can be the same one, brought from another wavevector.", "The remaining notes are on the crystal's structure and ground state.", "In its magnetic order, a distortion shifts atoms by up to 0.04 Å, which is averaged out in the structure that is given.", "Without a U, the gap in r²SCAN of a compound with moments on an open d shell can be several times too narrow."]}, "run_times": {"this_property": ["r²SCAN single point with band energies, 6 runs (20 atoms, 256 k-points, spin-polarised): from 50 s (bands at 1 k-point) to 3.3 min (bands at 320 k-points) on 16 vCPUs (AMD EPYC), summing to 13 min.", "BoltzTraP2, band interpolation and Boltzmann transport (20 atoms, 14 bands, 622 irreducible k-points): 18 s on 4 vCPUs (AMD EPYC).", "Together these used 3.5 vCPU-hours."]}}